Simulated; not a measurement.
{"formula": "Zn2MoO4(TeO3)", "space_group": "P2_1", "property": "the gap, split-off energies, and Rashba and valley splittings of an insulator", "method": {"name": "a study of the band edges with spin–orbit coupling, starting from the crystal as relaxed in r²SCAN", "program": "dft", "settings": {"functional": "r2SCAN"}, "run_in": "r²SCAN with spin–orbit coupling", "as_run": ["The DFT code calculated the crystal again in r²SCAN with spin–orbit coupling, self-consistently and with no atom moved."], "in_general": "The DFT code finds the band edges self-consistently with spin–orbit coupling, on the ground state's structure. A Rashba or other linear coefficient is half the slope at which the spins' branches part, from where time reversal joins them. In r²SCAN, split-off energies lie typically 5% under the measurements in Carrier and Wei (arXiv:cond-mat/0403409). One giant Rashba splitting matches Sakano's photoemission (arXiv:1205.3005). The gaps are too narrow. The DFT code gives the levels and spins. Our own scripts take their differences and slopes, and take the crystal field out of a split-off energy by Hopfield's model."}, "notes": ["The DFT code calculated the crystal again in r²SCAN with spin–orbit coupling, self-consistently and with no atom moved."], "structure": {"cell": {"a": 5.163, "b": 8.43, "c": 7.267, "beta": 99.53}, "sites": [["Zn", "2a", 0.0233, 0, 0.2616], ["Zn", "2a", 0.4476, 0.176, 0.9859], ["Mo", "2a", 0.4227, 0.67, 0.4832], ["Te", "2a", 0.0141, 0.8886, 0.8574], ["O", "2a", 0.1882, 0.346, 0.954], ["O", "2a", 0.2057, 0.6972, 0.8689], ["O", "2a", 0.2212, 0.5204, 0.5522], ["O", "2a", 0.2454, 0.8484, 0.4473], ["O", "2a", 0.2522, 0.9891, 0.0487], ["O", "2a", 0.2872, 0.1935, 0.3453], ["O", "2a", 0.4966, 0.1096, 0.7337]], "relaxed_in": "r²SCAN", "starting_structure": "a measured one from the Crystallography Open Database"}, "values": {"band_gap_with_spin–orbit_coupling_in_r²SCAN_in_eV": 3.81, "split-off_energy_of_the_valence_edge_in_r²SCAN_in_eV": null, "spin_splitting_at_the_valence_edge_in_r²SCAN_in_meV": 12, "linear_coefficient_of_the_valence_edge's_spin_splitting_in_r²SCAN_in_eV_Å": null, "share_of_Rashba's_pattern_in_the_valence_edge's_spins_in_r²SCAN_in_%": null, "share_of_the_valence_edge's_spins_on_one_axis_in_r²SCAN_in_%": null, "overall_share_of_the_valence_edge's_spins_on_one_axis_in_r²SCAN_in_%": null, "split-off_energy_of_the_conduction_edge_in_r²SCAN_in_eV": null, "spin_splitting_at_the_conduction_edge_in_r²SCAN_in_meV": 11, "linear_coefficient_of_the_conduction_edge's_spin_splitting_in_r²SCAN_in_eV_Å": 0.16, "share_of_Rashba's_pattern_in_the_conduction_edge's_spins_in_r²SCAN_in_%": 18, "share_of_the_conduction_edge's_spins_on_one_axis_in_r²SCAN_in_%": 84, "overall_share_of_the_conduction_edge's_spins_on_one_axis_in_r²SCAN_in_%": 84, "valley_splitting_of_the_valence_edge_in_r²SCAN_in_meV": 0}, "notes_on_the_results": {"notes": ["Band gap with the coupling: 3.81 eV, indirect, from a point near k = (0, 0.33, 0) to a point near k = (0.02, 0, 0.02), against 3.82 eV without it. At the conduction edge's k-point the direct gap is only 27 meV wider. Here k is in the reciprocal axes of the conventional cell.", "Without the coupling, neither edge is a threefold level that lies clear of the other bands, so no split-off energy is given.", "Spins at the valence edge: the band's two branches lie 12 meV apart. The edge lies 0.124 Å⁻¹ from the zone-boundary point k = (0, 0.5, 0), where time reversal makes them meet, and 19 meV higher than the band there. That is more than the splitting, so the edge has been moved by something else, and no linear coefficient describes it. Close to that point the band's branches part by 2αk, with α of 0.27 eV Å along [0 1 0] and next to nothing across it, which doesn't count as the edge's.", "Spins at the conduction edge: the band's two branches lie 11 meV apart. The edge lies 0.034 Å⁻¹ from Γ, where time reversal makes them meet, and 2.6 meV lower than the band there. Near Γ they part by 2αk, with a linear coefficient α of 0.16 eV Å roughly along [2 0 1] and 0.06 across it. The spins mix Rashba's pattern with a radial one. Their component along any one axis makes up at most 84% of their squared length, with each direction of k weighted by its splitting squared. By the same measure, Rashba's pattern makes up 18%."]}, "run_times": {"this_calculation": ["r²SCAN+SOC single point with band energies (22 atoms, 36 k-points, with a search for the band edges over many further k-points): 80 s on 16 vCPUs (AMD EPYC)."]}}